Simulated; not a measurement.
{"step": "RhH(CO)4* → RhH(CO)3* + CO*", "covered_by": "CO*, 8 in the cell, or 7.9 a nm²", "face": "Rh(111)", "about": "Part of a network of reactions for the thermal atomic layer deposition of Rh on itself. The slab was cut from the crystal at rev-vdW-DF2's lattice (a = 3.811 Å), and is 6.6 Å thick, with its lowest 50% of atoms held. In rev-vdW-DF2's tests of this slab with Cl, CO and an adatom, a finer k-mesh than the energies' moved an energy of adsorption by up to 0.01 eV (0.6%), a wider cell (where the site was the same) by 0.04 eV (2.1%), and more held layers by 0.06 eV (3.0%), where the percentages are of those energies' mean size. The clean slab has no moment in rev-vdW-DF2, but r²SCAN+rVV10 has a magnetic state that is 3 meV an atom lower, which isn't used.", "method": "Plane-wave PAW DFT in our DFT code. rev-vdW-DF2 made the structures and vibrations, from starts that learned potentials proposed, and r²SCAN+rVV10, optB88-vdW and RPBE are single points on those structures. optB88-vdW is close kin to rev-vdW-DF2, so their agreement shows little. RPBE has no dispersion, so it binds large fragments too weakly, to the slab and to each other. A star marks what is adsorbed. Energies are electronic, with no zero-point energy unless they say so. PET-MAD ran with D3 dispersion. The slab is Rh64, with its lowest 32 atoms held, in a cell of 1.01 nm² by 25 Å, with a dipole correction. Its k-mesh is 2×2 shifted for structures and 3×3 shifted for energies, which are extrapolated from a Gaussian smearing of 0.2 eV. Each energy had a search for lower electronic states. rev-vdW-DF2's also tested for a magnet, and the other methods have spin only where it found one. In a bond or a structure the slab's atoms are marked (s) and the layer's (l), and z is from the slab's highest atom under the layer alone. Atoms count as bonded within 1.22 times the sum of their covalent radii plus 0.1 Å, and hollows of different stacking aren't told apart. Wavenumbers are with the slab held still, so by the reduced mass the stretch of a bond to one of its atoms is too low, by up to about half where that atom is much the lighter. The layer is held still too, so the stretch of a heavy atom's bond to one of its light atoms can be several times too low. The layer's copies are spectators, and whatever the equation names is added to them. Every structure has that same count, which stay whole on the slab but are arranged anew, and its energy is taken against the layer alone, as its own search arranged it, which needn't be the lowest way. What is added can squeeze the spectators into the rest of a small cell, which can cost more than on a wide face at this coverage. Only a metal atom that is added, bare or in a complex, may bond to spectators, and not if one of its ligands is their like. Any other bond to one counts as another species, and so as another step. Whether such a layer would form, or last at a process's temperature, isn't tested here. Each reactant and product is at its lowest found, in a cell of its own with the whole layer. But RhH(CO)4* was sought by landing the free molecule, so a lower form may lie behind a barrier. A path may pass through such a form, and the values still count from the given one.", "the_layer_alone_in_rev-vdW-DF2": {"copies_by_their_bonds": {"C to 3 Rh": 8}}, "search": "The learned potential PET-MAD began 18 scans and 40 guesses with the bonds half made, tried tops in 64 further arrangements of the spectators, and refined the lowest. A further search put DFT's top on the clean face among the spectators. DFT tried only the lowest few paths, and a lower one may exist. Moves between sites, of the spectators too, are taken to be faster than the step.", "known_errors": ["Against 15 barriers of small molecules on Ru, Rh, Ir and NiAl, derived from measurements (three are those of functionals that match molecular beams, one of them RPBE), the mean absolute error was 0.41 eV (46% of the mean size) in rev-vdW-DF2, 0.50 (55%) in r²SCAN+rVV10, 0.35 (39%) in optB88-vdW and 0.16 (18%) in RPBE. On average rev-vdW-DF2 put the 7 from the gas 0.56 eV (77%) too low, the 5 splittings on the surface 0.29 eV (31%) too low and the 3 recombinations 0.28 eV (22%) too high. In rev-vdW-DF2, 29 differences between them of over 0.2 eV (0.87 on average) were 58% off, and 86% had the right sign. So rev-vdW-DF2 missed our pass mark (0.2 eV and 25%, with differences under 50% off and 85% right in sign). RPBE met it. Trends between faces are barely tested. No measured case had a halogen, a precursor or a large ligand, or was on Mo or a silicide.", "In all 26 whole reactions that were checked against tabulated enthalpies (of metal halides, carbonyls and RuO₄), all four methods put the way from the gaseous precursor to the film too far uphill, by a mean 1.6 to 1.9 eV a molecule (47% to 57% of the mean size). Their spread doesn't show this error, and how it's shared among the steps is unknown.", "That check is of clean faces. Among spectators only two values were checked, water's binding among O on Ru and CO's barrier to burning among O on Rh (with 0.44 of a layer, against the measured 0.5), and the mean absolute error was 0.18 eV (20% of the mean size) in rev-vdW-DF2, 0.33 (37%) in r²SCAN+rVV10, 0.18 (21%) in optB88-vdW and 0.27 (30%) in RPBE. These are too few for a pass.", "A lower arrangement may exist. A fragment that is no step's reactant has seldom had such a start.", "Of 161 random states and tops on covered faces, a search twice as long from another seed found one lower by over 0.1 eV for 29 (18%), by 1.12 eV at most, and only a higher one for 25. It found one for 1 of the 2 that had none.", "In 14 random cases with no spin in the narrower cells, VASP's r²SCAN+rVV10 gave the saddles' heights over their two ends within 0.008 eV of this program's on average (1.0% of their mean size), and 0.04 eV at worst."], "outcome": "The top is a saddle that was converged on DFT's forces, with a negative curvature along its mode. DFT relaxations from its two sides gave the structures before and after it. Those could stop at 0.05 eV/Å, so either may be a shelf and no true minimum. The Rh–O distance is already 2.54 Å in the minimum before this saddle, as such a bond is stretched in the reactant too.", "top_above_the_reactants_eV": {"covered": {"rev-vdW-DF2": 0.06, "r²SCAN+rVV10": 0.04, "optB88-vdW": -0.06, "RPBE": -0.07, "range": "0.13 eV, of values near zero (0.12 eV without RPBE)"}}, "top_above_the_free_molecule_eV": {"covered": {"rev-vdW-DF2": -2.52, "r²SCAN+rVV10": -3.28, "optB88-vdW": -2.67, "RPBE": 0.0, "range": "3.28 eV, 155% of their mean size (0.76 eV without RPBE)", "signs": "too near zero to tell"}, "clean": {"rev-vdW-DF2": -3.44, "r²SCAN+rVV10": -4.15, "optB88-vdW": -3.36, "RPBE": -1.79}}, "entrance": "PET-MAD pressed the molecule through the layer onto the slab and lifted it off in several ways, and DFT relaxed only the highest point of the lowest one or two, with the height of its centre held and springs that keep its bonds from stretching far, which can raise it. A point whose layer then moved by over 0.8 Å is passed over, so the easiest way in may be lower. It lay 5.0 Å from the slab, and at -0.33 eV against the free molecule in rev-vdW-DF2. So no clear barrier over the gas was seen, but the potential may hide one further in.", "rates": {"about": "By transition-state theory, at kT/h over the highest in free energy of the top and the two sides, with no tunnelling, diffusion or count of equivalent paths. Where two fragments meet, a constant is per site, and is to be multiplied by both coverages. The adsorbate's atoms vibrate harmonically on a rigid slab, with imaginary modes and those under 50 cm⁻¹ raised to that, which understates the entropy of what is loosely bound. They leave out the layer's own vibrations and the entropy of its arrangements. The products apart have no energy here, so no rise to them is counted.", "°C": [200, 300, 400], "forward": {"rev-vdW-DF2_zero_point_change_to_the_top_eV": -0.04, "rev-vdW-DF2_prefactor_over_the_top_at_300_°C_per_s": "3.6e+12", "log10_rate_constant_per_s": {"rev-vdW-DF2": [12.3, 12.4, 12.4], "r²SCAN+rVV10": [12.6, 12.6, 12.6], "optB88-vdW": [13.0, 13.1, 13.1], "RPBE": [13.0, 13.1, 13.1], "range": [0.7, 0.7, 0.7], "range_without_RPBE": [0.7, 0.7, 0.7]}}, "from_the_gas": {"about": "Of an ideal gas that is trapped at every collision, and then either leaves or takes this step, on 15 sites a nm². It assumes a free way to where the path begins, which may be a ready hole in the layer, so the real chance may be orders of magnitude lower.", "collisions_per_site_and_s_at_10_Pa": [5500.0, 5000.0, 4600.0], "log10_chance_per_collision_if_the_way_in_is_free": {"rev-vdW-DF2": [0.0, 0.0, 0.0], "r²SCAN+rVV10": [0.0, 0.0, 0.0], "optB88-vdW": [0.0, 0.0, 0.0], "RPBE": [-8.3, -8.0, -7.7], "range": [8.3, 8.0, 7.7], "range_without_RPBE": [0.0, 0.0, 0.0]}}}, "in_rev-vdW-DF2": {"apart": {"RhH(CO)4*": "Rh to 3 Rh; C to 3 Rh; C to 1 Rh; H to 1 Rh"}, "along_the_path": {"before": {"eV_against_the_top_on_the_structures_mesh": -0.45, "parting_Rh1–O5_Å": 2.54, "bonded": "Rh to 3 Rh; C to 3 Rh; C to 1 Rh; H to 1 Rh"}, "top": {"eV_against_the_top_on_the_structures_mesh": 0.0, "parting_Rh1–O5_Å": 3.09, "bonded": "Rh to 3 Rh; C to 2 Rh; C to 1 Rh; H to 2 Rh"}, "after": {"eV_against_the_top_on_the_structures_mesh": -0.02, "parting_Rh1–O5_Å": 3.13, "bonded": "Rh to 3 Rh; C to 2 Rh; C to 1 Rh; H to 2 Rh"}}, "at_the_top": {"bonds_to_the_slab_Å": {"Rh1–Rh(s)": [2.67, 2.73, 2.86], "C4–Rh(s)": [1.98, 2.05], "C8–Rh(s)": [1.97], "H10–Rh(s)": [1.71, 1.97]}, "own_bonds_Å": {"Rh1–C2": 1.91, "C2–O3": 1.14, "C4–O5": 1.17, "Rh1–C6": 1.92, "C6–O7": 1.14, "Rh1–C8": 2.06, "C8–O9": 1.17, "Rh1–H10": 1.92}, "bader_charge_e": -0.06, "bader_charges_e": {"Rh1": 0.47, "C2": 1.04, "O3": -1.05, "C4": 0.84, "O5": -1.06, "C6": 1.06, "O7": -1.05, "C8": 0.87, "O9": -1.07}, "work_function_eV": {"the_layer_alone": 7.17, "with_it": 6.47}, "wavenumbers_cm-1": "56 64 71 84 92 97 113 135 154 221 245 301 346 356 364 371 382 405 412 427 437 465 471 510 796 1405 1827 1838 2046 2083", "to_the_nearest_spectators_Å": ["O9–O(l) 2.78", "C4–C(l) 2.83", "C4–C(l) 2.90"], "structure_Å": "Rh1 0.00 0.00 2.18; C2 -0.20 -1.41 3.45; O3 -0.21 -2.19 4.29; C4 -3.01 0.12 1.58; O5 -3.03 0.07 2.76; C6 0.08 1.26 3.63; O7 0.08 1.97 4.52; C8 2.00 -0.45 1.97; O9 2.77 -0.49 2.85; H10 -0.67 1.51 1.22; Rh(s) -0.96 -0.93 -0.13; Rh(s) 1.72 -0.86 0.06; Rh(s) 0.38 1.41 -0.12; Rh(s) -3.68 -0.89 0.01; Rh(s) -2.33 1.44 0.17; O(l) 4.89 1.30 2.75; C(l) -2.70 2.93 1.54; C(l) -5.21 -1.77 1.41"}}, "notes": ["Where a top lies below the reactants or the products, the barrier is only the rise to the higher of those."], "doubts": ["Some of these results are doubtful; see the notes after them."], "notes_on_the_results": {"doubts": ["RhH(CO)4* has a ligand that touches its Rh only by another atom than the usual C, which is 2.70 Å away.", "RhH(CO)4* has a pose 0.34 eV lower in rev-vdW-DF2 that counts as broken, though its Rh–O distance is only 2.60 Å, so its energy depends on where a bond is taken to end.", "RhH(CO)4* is 0.54 eV higher in rev-vdW-DF2 in the lowest pose found with no bond past the usual limit.", "In rev-vdW-DF2 1 of 5 starts of RhH(CO)4* didn't stay as they were. The lowest of those became RhH(CO)3* + CO*, 0.34 eV below the given state, which may be short-lived.", "RhH(CO)4* on the clean face is 0.26 eV higher in rev-vdW-DF2 in the lowest pose found with no bond past the usual limit.", "In rev-vdW-DF2 3 of 5 starts of RhH(CO)4* on the clean face didn't stay as they were. The lowest of those became RhH(CO)3* + CO*, 0.46 eV below the given state, which may be short-lived.", "On PET-MAD 87 of 112 starts of RhH(CO)4* on the clean face broke up, so it may split as it lands. Its state is only the lowest that stayed whole.", "On a rigid slab the saddle has no imaginary mode, so its lowest one is left out of the rates."]}, "run_times": ["a search for a fragment's layers with the learned potential PET-MAD (104 atoms): 1,546 s on 16 vCPUs (AMD EPYC).", "anneals by molecular dynamics, and relaxations with a learned potential, and not DFT (80 atoms): 103 s on one shared H100.", "relaxations with a learned potential, and not DFT (80 atoms): 1 s on one shared H100.", "rev-vdW-DF2 relaxation of a slab in our DFT code, 4 runs (80 atoms): 43 to 122 s each on 16 vCPUs (AMD EPYC).", "rev-vdW-DF2 single point on a slab in our DFT code, with a search for lower electronic states, 3 runs (80 to 90 atoms): 28 to 297 s each on 16 vCPUs (AMD EPYC).", "a search for a fragment's poses with the learned potential PET-MAD (74 atoms): 1,387 s on 16 vCPUs (AMD EPYC).", "a search for a step's saddles with the learned potential PET-MAD, 3 runs (74 to 90 atoms): 1,099 to 2,198 s each on 16 vCPUs (AMD EPYC, Intel Xeon).", "a search for a fragment's poses among spectators with the learned potential PET-MAD (90 atoms): 781 s on 16 vCPUs (AMD EPYC).", "rev-vdW-DF2 search for a saddle and its ends in our DFT code, with the learned potential PET-MAD choosing the steps, 6 runs (90 atoms): 157 to 2,307 s each on 16 vCPUs (AMD EPYC, Intel Xeon).", "r²SCAN+rVV10 single point on a slab in our DFT code, with a search for lower electronic states, 2 runs (80 to 90 atoms): 123 to 135 s each on 16 vCPUs (AMD EPYC).", "optB88-vdW single point on a slab in our DFT code, with a search for lower electronic states, 2 runs (80 to 90 atoms): 46 to 65 s each on 16 vCPUs (AMD EPYC).", "RPBE single point on a slab in our DFT code, with a search for lower electronic states, 2 runs (80 to 90 atoms): 36 to 48 s each on 16 vCPUs (AMD EPYC).", "rev-vdW-DF2 force constants of an adsorbate by finite differences in our DFT code, 2 runs (90 atoms): 471 to 491 s each on 16 vCPUs (AMD EPYC)."]}